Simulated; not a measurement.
{"formula": "Ti10BSb6", "space_group": "P-31m", "property": "Mössbauer parameters", "of": {"nucleus": "121Sb"}, "method": {"name": "r²SCAN", "program": "dft", "known_error": "In our tests its isomer shifts missed 16 measured ones by 0.5 mm/s on average, and its quadrupole couplings missed 83 measured ones of various elements, three of them Sb's, by 10% in the median."}, "notes": ["The parameters are for atoms at rest. Velocities are for the γ ray of 37.13 keV. The coupling is eQVzz, for the ground level's tabulated quadrupole moment Q of −543 mb (Stone, IAEA, INDC(NDS)-0833, 2021).", "The isomer shift is against InSb, from the density at the nucleus by a straight line that is fitted to the measured shifts of 16 sites. In our tests that line put InSb itself at +0.47 mm/s, and not at zero. How well it ranks similar crystals hasn't been tested.", "Spin–orbit coupling is left out, which can move the gradients at and beside Sb. In our tests it moved some heavy elements' by next to nothing, and Bi's in Bi₂Se₃ by over half.", "Where the asymmetry is near 1, the signs and Vzz's axis say little."], "structure": {"cell": {"a": 7.998, "c": 5.435}, "sites": [["Ti", "2c", "1/3", "2/3", 0], ["Ti", "2d", "1/3", "2/3", 0.5], ["Ti", "6k", 0.2336, 0, 0.2409], ["B", "1a", 0, 0, 0], ["Sb", "6k", 0.3935, 0, 0.746]], "relaxed_in": "r²SCAN", "starting_structure": "a calculated one from the Alexandria database"}, "values": {"sites": {"Sb": {"isomer_shift_mm_per_s": 1.93, "quadrupole_coupling_mm_per_s": 6.14, "Vzz_1e21_V_per_m2": -14.0, "asymmetry": 0.86, "Vzz_axis": "at right angles to c"}}}, "ground_state": {"method": "r²SCAN", "program": "dft", "energy_above_hull_meV_per_atom": 0, "magnetic_order": "none"}, "notes_on_the_results": {"notes": ["By Löwdin's projections, Sb's valence shell holds 1.52 s and 3.79 p electrons, of which the p orbital along the axis of Vzz holds 1.33 electrons, and the two across it 1.23 each on average. These counts move charge from anions to cations, so they compare only between sites with like neighbours, and to about 0.03 electron. In our tests an imbalance of under 0.2 electron followed the gradient poorly. In a few test crystals an s electron was worth about −19 mm/s of shift, and a p electron +1."]}, "run_times": {"this_property": ["r²SCAN single point with electric field gradients, 2 runs (17 atoms): 11 s (324 k-points) and 18 s (768 k-points) on 16 vCPUs (AMD EPYC).", "r²SCAN single point (17 atoms, 324 k-points): 15 s on 16 vCPUs (AMD EPYC).", "Together these used 12 vCPU-minutes."]}}